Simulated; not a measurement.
{"formula": "Cu6TaNbTe8", "space_group": "P-4m2", "property": "piezoelectric response", "method": {"name": "r²SCAN+rVV10, from the Berry phases and stresses of strained cells, the Born charges and the vibrations at Γ, at 0 K, with the response to a field in r²SCAN", "program": "dft", "known_error": "In our tests of r²SCAN on three crystals like wurtzite, d₃₃ was 2 to 20% from the measured one, and a soft crystal's coefficients, or those whose electrons' and atoms' parts largely cancel, can be much further off."}, "notes": ["The coefficients are the independent ones of one domain, in Voigt's notation, with x along a and y in the plane of a and b. e is for a held strain, and d for a free crystal. Both change sign in the inverted crystal.", "The values leave out spin–orbit coupling.", "The remaining notes are on the crystal's structure and ground state.", "r²SCAN+rVV10 puts Cu's and Ag's filled d levels too high, so such a compound's gap is typically 0.6 to 1.1 eV too narrow, and can close."], "values": {"largest_longitudinal_e_C_per_m2": 0.11, "largest_longitudinal_d_pC_per_N": 2.2, "largest_shear_d_pC_per_N": 3.8, "size_of_hydrostatic_d_pC_per_N": 0.0, "largest_longitudinal_g_mV_m_per_N": 25.8, "largest_thickness_coupling_k2_percent": 0.2, "largest_shear_thickness_coupling_k2_percent": 0.4, "largest_clamped_film_e31f_C_per_m2": 0.1, "largest_harvesting_figure_GPa": 0.12, "e_C_per_m2": {"e15": -0.1, "e31": -0.1}, "d_pC_per_N": {"d15": -3.8, "d31": -1.9}, "elastic_constants_GPa": {"C11": 71.8, "C12": 21.0, "C13": 22.0, "C33": 71.0, "C44": 25.4, "C66": 24.5}}, "structure": {"cell": {"a": 8.347, "c": 5.902}, "sites": [["Cu", "1a", 0, 0, 0], ["Cu", "1b", 0.5, 0.5, 0], ["Cu", "4i", 0.2504, 0.2504, 0.5], ["Ta", "1c", 0.5, 0.5, 0.5], ["Nb", "1d", 0, 0, 0.5], ["Te", "4j", 0.2594, 0, 0.2408], ["Te", "4k", 0.2407, 0.5, 0.2405]], "relaxed_in": "r²SCAN+rVV10", "starting_structure": "a calculated one from the Materials Project"}, "ground_state": {"method": "r²SCAN+rVV10", "program": "dft", "energy_above_hull_meV_per_atom": 0, "magnetic_order": "none"}, "notes_on_the_results": {"notes": ["The longitudinal e is largest in size along (x, y, z) = (0.82, 0.00, 0.58), at −0.11 C/m². Of that, +0.14 comes from the electrons with the atoms held, and −0.25 from the atoms' shifts.", "A plate's most nearly longitudinal thickness vibration has a coupling k² of up to 0.2%, with the plate's normal along (x, y, z) = (0.82, 0.00, 0.58). Along it, the static permittivity with the cell held is 9.5, and the stiffness against stretching is 72 GPa. A shear thickness vibration's k² is up to 0.4%, with the normal along a. Its motion is along (x, y, z) = (0.00, 0.00, 1.00), with an e of 0.10 C/m² in size and a stiffness at zero field of 25.4 GPa. The static permittivity along that normal is 9.5.", "In a film that its substrate holds in the plane, the transverse coefficient e₃₁,f, which is the charge on its faces for a stretch in the plane, is up to 0.10 C/m² in size, with the film's normal along (x, y, z) = (0.32, 0.87, 0.38). With that normal, e₃₁,f is −0.10 C/m² for a stretch along (x, y, z) = (0.50, −0.50, 0.71), against −0.01 for one across that. Of the −0.10, +0.12 comes from the electrons with the atoms held, and −0.22 from the atoms' shifts. The harvesting figure e₃₁,f²/ε is up to 0.12 GPa, with the normal along (x, y, z) = (0.32, 0.87, 0.38), where the film's relative permittivity is 9.5.", "In size, the largest longitudinal d is 2.2 pC/N, along (x, y, z) = (0.82, 0.00, 0.58). The largest voltage coefficient g of a plate with electrodes on its faces, which is d over the free crystal's permittivity, both along its normal, is 25.8 mV m/N, along (x, y, z) = (0.82, 0.00, 0.58). The largest shear coefficient of any cut is 3.8 pC/N in size, with the field along a, and the shear in a plane that contains the field. The crystal isn't polar, so an equal pressure on all sides gives no polarisation."]}, "run_times": {"this_property": ["r²SCAN+rVV10 finite-difference Γ-point phonons with their ground state (16 atoms, 54 k-points): 6.2 min on 4 vCPUs (AMD EPYC 9R45).", "r²SCAN DFPT permittivity and Born charges with their ground state (16 atoms, 54 k-points, further k-points of its own for the field's response): 69 s on 16 vCPUs (Intel Xeon).", "r²SCAN+rVV10 single point with Berry-phase polarisation, 5 runs (16 atoms, 96 k-points): 40 s to 1.7 min each on 4 vCPUs, summing to 5.7 min.", "Together these used 66 vCPU-minutes."]}}